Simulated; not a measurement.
{"formula": "PbBiVO5", "space_group": "C2/m", "property": "band gap", "method": {"name": "HSE06, without phonons or spin–orbit coupling, but for the values that name the coupling", "program": "dft", "known_error": "In our tests on 25 oxides of early transition metals to which it gave 2 to 4 eV, HSE06 missed the measured gap, mostly an edge of absorption, by 0.4 eV on average, and was usually too wide."}, "notes": ["The change that spin–orbit coupling makes to the gap is from HSE06 made self-consistent with it.", "Coordinates of k are in the reciprocal axes of the conventional cell.", "The remaining notes are on the crystal's structure and ground state.", "A real form can lie above another if it is made at high pressure or temperature. DFT can also misrank two forms, as r²SCAN puts rutile above anatase, and hcp Co above bcc."], "caution": "The crystal's structure or ground state is in some doubt; see the notes after the results.", "values": {"band_gap_eV": 3.69, "gap_type": "indirect", "valence_top_at": "zone-boundary point k = (1, 0, −0.5)", "conduction_bottom_at": "Γ", "least_direct_gap_eV": 3.92, "least_direct_gap_at": "zone-boundary point k = (1, 0, −0.5)", "band_gap_with_spin_orbit_eV": 3.48, "least_direct_gap_with_spin_orbit_eV": 3.77}, "structure": {"cell": {"a": 13.316, "b": 5.561, "c": 7.119, "beta": 112.45}, "sites": [["Pb", "4i", 0.1586, 0, 0.1203], ["Bi", "4i", 0.4877, 0, 0.7473], ["V", "4i", 0.1638, 0, 0.6534], ["O", "4g", 0, 0.2645, 0], ["O", "4i", 0.092, 0, 0.3977], ["O", "4i", 0.3003, 0, 0.7069], ["O", "8j", 0.1367, 0.2484, 0.7708]], "relaxed_in": "r²SCAN", "starting_structure": "a calculated one from the Materials Project"}, "ground_state": {"method": "r²SCAN", "program": "dft", "energy_above_hull_meV_per_atom": 9, "band_gap_eV": 2.82, "band_gap_with_spin_orbit_eV": 2.66, "magnetic_order": "none"}, "notes_on_the_results": {"notes": ["The remaining notes are on the crystal's structure and ground state.", "The crystal lies 9 meV per atom above another structure of this formula, one from the Materials Project in space group P-1."]}, "run_times": {"this_property": ["HSE06 single point with band energies, 2 runs (16 atoms): 14 s (16 k-points, bands at 1 k-point) and 30 s (48 k-points, bands at 3 k-points) on 16 vCPUs (AMD EPYC).", "HSE06+SOC single point with band energies (16 atoms, 16 k-points, bands at 1 k-point): 1.8 min on 16 vCPUs (AMD EPYC).", "Together these used 40 vCPU-minutes."]}}